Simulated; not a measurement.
{"formula": "BaCaCuF6", "space_group": "Imma", "property": "surface energy and band edges", "of": {"face": "(0 1 0)", "terminations": ["half a plane of F, with Cu at 0.37 Å beneath it as cut", "half a plane of F, with BaCaF2 at 1.46 Å beneath it as cut"]}, "method": {"name": "r²SCAN on a slab, with HSE06 for the band edges that are marked so", "program": "dft", "known_error": "Magnets with a gap are untested, and on ten faces of other crystals ionisation energies were on average 0.8 eV too low in r²SCAN and 0.4 eV off in HSE06, and up to 1.7 and 1.1 too low."}, "notes": ["The slab was started in the crystal's magnetic order, and no other was tried at the face.", "The band edges are the crystal's own, and leave out the face's states in the gap, which either side may hold.", "The moments are sizes, for each element's outermost atoms, however deep those lie. Each is within a sphere whose radius is about 0.4 of its atom's shortest bond, so a change in that bond at the face changes the value by that alone.", "The cut leaves half of one plane on each side, and a face that ends in a whole plane can have very different values.", "The slab's two sides differ, so its energy and stress are their means, and any pair of numbers is in the order of the terminations.", "The slab's atoms weren't shaken in DFT, so any distortion that orders the orbitals at the face may have been missed. In our tests with a U on six faces whose ions have a choice of orbitals, shaking lowered two surface energies, by 12 and 23%.", "The slab is bare and stoichiometric. A learned potential (PET-OMat) chose its cut and starting positions, from which r²SCAN relaxed it, with its middle held. A reconstruction may have been missed.", "The remaining notes are on the crystal's structure and ground state.", "r²SCAN can choose the wrong magnetic order, or give one to a crystal that really has none."], "caution": "Some of these results are doubtful; see the notes after them.", "values": {"mean_surface_energy_J_per_m2": 0.31, "ionisation_energy_eV": [6.02, 6.19], "electron_affinity_eV": [4.68, 4.85], "ionisation_energy_hse06_eV": [7.91, 8.17], "electron_affinity_hse06_eV": [3.17, 3.44], "empty_surface_states_below_conduction_bottom_eV": 0.29, "mean_tensile_surface_stress_averaged_over_directions_N_per_m": -0.7, "outer_atoms_move_out_from_slab_middle_A": [{"F": -1.13}, {"F": -0.09}], "moment_within_spheres_of_topmost_atoms_μB": [{"Cu": 0.74}, {"Cu": 0.77}], "their_moment_within_spheres_in_the_crystal_μB": [{"Cu": 0.78}, {"Cu": 0.78}]}, "structure": {"cell": {"a": 7.209, "b": 7.352, "c": 9.963}, "sites": [["Ba", "4e", 0, 0.25, 0.664], ["Ca", "4c", 0.25, 0.25, 0.25], ["Cu", "4a", 0, 0, 0], ["F", "4e", 0, 0.25, 0.1148], ["F", "4e", 0, 0.25, 0.3924], ["F", "16j", 0.1893, 0.0507, 0.868]], "relaxed_in": "r²SCAN", "starting_structure": "a calculated one from the Alexandria database", "slab": {"atoms": 90, "thickness_A": 18.4, "surface_cell": {"a": 7.21, "b": 9.96, "gamma": 90.0}}}, "ground_state": {"method": "r²SCAN", "program": "dft", "energy_above_hull_meV_per_atom": 69, "magnetic_order": "antiferromagnetic"}, "notes_on_the_results": {"notes": ["Relaxing moves F atoms by up to 1.8 Å, so the values are of a face that has rearranged, and may no longer end as it was cut.", "The surface stress isn't converged with thickness: a thinner slab gives -0.4 N/m.", "The cut breaks 8.4 Ca–F (2.54 Å), 5.6 Ba–F (2.70 to 2.85 Å) and 5.6 Cu–F (1.93 to 2.17 Å) bonds per nm², for the two new faces together.", "The remaining notes are on the crystal's structure and ground state.", "Without a U, the gap in r²SCAN of a compound with moments on an open d shell can be several times too narrow."]}, "run_times": {"this_property": ["The learned potential PET-OMat, first guess at the structure, which DFT may not use (18 atoms): 9 s on 4 vCPUs (AMD EPYC).", "The learned potential PET-OMat, screening and relaxations of candidate slabs, 3 runs (at most 96 atoms): from 3.5 min (1 face) to 13 min (12 faces) on 16 vCPUs, summing to 21 min.", "r²SCAN single point, 17 runs (spin-polarised): from 22 s (18 atoms, 63 k-points) to 10 min (90 atoms, 12 k-points, cell with vacuum) on 16 vCPUs (Intel Xeon), summing to 47 min.", "r²SCAN single point (18 atoms, 45 k-points, spin-polarised): 36 s on 4 vCPUs (Intel Xeon).", "r²SCAN relaxation in a fixed cell, 7 runs (spin-polarised, cell with vacuum): from 1.7 min (54 atoms, 6 k-points, 8 steps) to 14 min (54 atoms, 16 k-points, 13 steps) on 16 vCPUs (Intel Xeon), summing to 46 min.", "r²SCAN single point with band energies, 3 runs (spin-polarised, cell with vacuum): from 4.4 min (54 atoms, 16 k-points, bands at 20 k-points) to 9.7 min (108 atoms, 12 k-points, bands at 14 k-points) on 16 vCPUs (Intel Xeon), summing to 22 min.", "r²SCAN single point with band energies (18 atoms, 3×3×3 k-mesh, bands at 1 k-point, spin-polarised): 24 s on 4 vCPUs (Intel Xeon).", "HSE06 single point with band energies (18 atoms, 3×3×3 k-mesh, bands at 3 k-points, spin-polarised): 53 s on 16 vCPUs (Intel Xeon).", "HSE06 single point (54 atoms, 6 k-points, spin-polarised, cell with vacuum): 7.2 min on 16 vCPUs (Intel Xeon).", "Together these used 38 vCPU-hours.", "These runs were for 4 cuts of its faces together."]}}